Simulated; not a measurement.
{"material": "amorphous SiO₂/largely crystalline HfO₂ with an oxide layer of 50% Be and 50% Zr", "family": "dipole layers between amorphous silica and largely crystalline hafnia", "design": {"dopant": "Zr", "codopant": "Be", "share": 50}, "added_cations_1e14_per_cm2": {"Be": 3.63, "Zr": 3.63}, "method": "Learned potentials made this structure. NEP89 quenched the two films, and PET-MAD relaxed them, and then, with every mass set to 25 u, melted the middle of the stack at 5000 K, held it at 3200 K for 4.5 ps, cooled it to 1400 K in 9 ps and then to 100 K, and relaxed it. r²SCAN at 500 eV (PAW, Γ point, dipole correction) then relaxed it for up to 12 steps, towards 0.12 eV/Å. Atoms tagged 0 stayed where the potentials put them, and those tagged 2 moved as one body. The undoped stacks' and crystalline oxides' values were calculated beforehand in the DFT code, with the same PAW files. A threshold shift is the vacuum step of a blank, which is the same stack with a layer of HfO₂, less this stack's.", "check_against_measurements": "This method missed its check: for six elements, differences between mean shifts were 0.32 V off, where 0.25 was allowed and predicting no change gives 0.44. That supports a large change's direction, and not its size. The other quantities are unchecked. No measured shift was compared for Be. No measured shift was compared for Zr.", "limits": "There is no silicon channel, gate metal or fixed charge, and the layer was put at the interface by hand. The potentials have no explicit long-range electrostatics. PET-MAD's energies favour large dipoles more than r²SCAN's do, so it probably exaggerates differences between layers. The slab's free faces can set its gap. The melt's height is fixed by an assumed volume for each oxide, which the added thickness mostly repeats.", "note": "This is one small glass. Its step scatters from glass to glass by 0.6 to 1.2 V, depending on the layer, so only the mean of many is a prediction. A state's shares are as the DFT code divides it among the atoms, and another division would give other shares.", "zero_of_the_shifts": "The blank only adds HfO₂ to HfO₂, which should shift nothing, yet its vacuum step lies 0.26 ± 0.05 V from that of the stack with no layer, for an unknown cause. So the zero of these shifts is unsure by about that much, and those from the blank were mostly more negative than the measured ones.", "threshold_shift_of_all_cells_V": {"mean": 0.034, "standard_error": 0.067, "cells": 128, "mean_from_the_stack_with_no_layer": 0.299}, "r2SCAN": {"vacuum_step_hafnia_less_silica_eV": -0.339, "slab_gap_eV": 4.11, "highest_filled_state_shares": {"Si": 0.0, "O": 0.95, "Hf": 0.04, "Be": 0.0, "Zr": 0.0}, "lowest_empty_state_shares": {"Si": 0.0, "O": 0.37, "Hf": 0.41, "Be": 0.01, "Zr": 0.21}, "threshold_shift_V": -1.494, "largest_force_left_eV_per_angstrom": 0.086, "dopants": {"Be": {"effective_coordination_number": 3.08, "oxygen_bond_angstrom": 1.578, "share_of_its_oxygens_on_Si": 0.55, "share_of_its_oxygens_on_Hf": 0.45}, "Zr": {"effective_coordination_number": 5.2, "oxygen_bond_angstrom": 2.101, "share_of_its_oxygens_on_Si": 0.24, "share_of_its_oxygens_on_Hf": 0.71}}, "Si_O_Si_bridges": 42, "oxygens_on_one_Si": 11, "O_O_bonds": 0}, "structure_from_the_learned_potentials": {"cell_angstrom": [10.5, 10.5, 29.0], "elements": "Si O O O O Si O Si O O O O O O O O Si O O O O Si Si O Si Si Si Si O O O O O O O O O Si O O O Si Si O O O Si O Si Si Si Si O O Si O O O O O O O Si Si O O Si Si O Si O O Hf O O O Hf O O Hf O Hf Hf Hf O O O Hf Hf Hf O O O O O O O O O O O Hf O Hf Hf O O O Hf Hf O Hf O Hf O O O O O Hf Hf O O O O O Hf O O O O Hf Hf O Hf O O O O O O O Hf Hf Be O Zr Zr Zr O Be O O O Zr O O O O Be Be O O O", "tags": "11111001100110100000000001110111011111111100100110011011011010110000000121211111112121121212121212212222112111111121222221222111221221112222122211111111111111111111", "positions_angstrom": [[2.764, 0.142, 11.433], [6.239, 3.647, 10.714], [10.129, 9.138, 12.948], [0.565, 5.06, 12.471], [4.147, 0.145, 10.628], [8.188, 0.898, 7.088], [1.486, 5.811, 5.439], [2.805, 7.898, 13.008], [7.732, 8.009, 12.821], [5.612, 6.841, 7.435], [10.018, 4.666, 8.698], [8.582, 4.819, 10.929], [8.89, 5.778, 13.343], [2.063, 1.444, 8.059], [8.742, 9.548, 10.715], [3.98, 1.221, 6.11], [5.26, 0.381, 6.681], [0.76, 6.857, 7.754], [5.217, 0.581, 8.281], [10.128, 4.132, 6.192], [8.543, 2.496, 7.414], [6.962, 6.324, 8.234], [1.515, 7.2, 6.348], [6.756, 0.891, 6.276], [4.861, 9.972, 9.389], [1.979, 5.218, 11.648], [9.009, 0.82, 10.874], [0.294, 8.874, 14.402], [9.312, 0.175, 6.113], [3.014, 3.96, 11.946], [6.468, 5.802, 12.232], [2.798, 6.561, 12.138], [3.102, 7.544, 6.562], [9.74, 7.157, 11.202], [1.563, 7.773, 14.114], [2.699, 1.428, 12.407], [6.24, 9.355, 9.996], [8.61, 1.793, 13.677], [1.642, 0.063, 10.293], [10.079, 1.272, 9.729], [6.402, 5.805, 9.614], [6.628, 2.437, 11.659], [1.259, 4.335, 6.152], [4.125, 8.691, 8.696], [1.624, 5.468, 10.069], [7.865, 5.227, 7.368], [2.407, 1.551, 6.428], [6.684, 6.302, 14.807], [7.397, 6.465, 13.382], [0.943, 5.465, 8.575], [9.067, 4.085, 7.447], [7.684, 9.159, 9.354], [7.489, 0.871, 14.43], [0.387, 9.993, 7.978], [9.101, 8.341, 12.005], [7.57, 2.852, 12.928], [1.448, 0.438, 5.732], [7.485, 1.366, 10.752], [3.554, 0.971, 17.741], [7.754, 7.709, 8.666], [9.434, 1.113, 12.398], [8.077, 10.421, 8.433], [7.022, 5.053, 10.896], [3.742, 2.678, 12.679], [0.643, 8.482, 5.795], [5.111, 9.277, 6.356], [0.287, 9.986, 6.355], [4.492, 8.036, 7.24], [2.027, 2.975, 5.695], [0.948, 0.635, 8.979], [1.867, 4.512, 7.655], [3.736, 5.356, 15.374], [8.443, 9.684, 22.023], [9.04, 4.344, 17.574], [4.562, 9.677, 23.509], [2.0, 2.875, 15.582], [2.089, 1.174, 19.23], [8.515, 2.733, 19.841], [4.326, 0.456, 14.868], [0.023, 3.081, 16.427], [5.884, 9.291, 18.865], [4.34, 7.954, 19.301], [0.608, 0.922, 23.12], [2.97, 7.209, 15.832], [7.328, 0.935, 21.74], [5.931, 6.756, 19.555], [8.532, 9.649, 19.838], [5.86, 0.93, 23.133], [7.6, 7.679, 19.052], [3.2, 6.168, 22.029], [3.383, 2.618, 19.926], [1.753, 9.67, 23.547], [6.199, 1.225, 17.146], [4.562, 6.171, 23.51], [3.539, 5.981, 19.947], [1.755, 6.167, 23.548], [9.729, 7.759, 18.164], [7.008, 6.183, 23.561], [1.757, 2.668, 23.547], [8.584, 6.136, 19.945], [4.612, 4.427, 21.545], [0.61, 7.92, 23.124], [4.608, 0.925, 21.548], [0.609, 4.42, 23.123], [5.103, 0.656, 18.986], [5.182, 1.991, 12.24], [4.565, 2.679, 23.502], [7.524, 6.856, 17.188], [2.24, 5.661, 18.36], [0.48, 8.062, 19.638], [4.134, 3.038, 14.218], [7.345, 2.898, 17.867], [1.039, 1.282, 17.405], [10.019, 4.306, 19.441], [9.855, 0.934, 21.536], [0.999, 4.129, 17.969], [9.86, 7.929, 21.54], [4.612, 7.92, 21.551], [9.812, 9.684, 23.494], [5.859, 4.43, 23.135], [8.446, 6.183, 22.029], [1.361, 6.582, 16.733], [7.33, 7.932, 21.743], [7.008, 2.681, 23.555], [7.005, 9.681, 23.552], [3.108, 9.224, 16.107], [4.897, 4.28, 19.481], [3.497, 9.956, 19.87], [2.082, 0.92, 21.732], [9.814, 6.178, 23.502], [5.963, 2.453, 19.369], [8.444, 2.684, 22.024], [3.198, 9.671, 22.03], [0.712, 10.123, 19.52], [9.572, 0.918, 19.328], [3.847, 4.458, 17.847], [9.857, 4.432, 21.539], [2.086, 7.918, 21.739], [7.33, 4.437, 21.745], [2.082, 4.419, 21.734], [9.038, 1.74, 17.52], [9.816, 2.68, 23.496], [5.861, 7.927, 23.138], [3.198, 2.672, 22.025], [9.566, 5.684, 11.729], [4.366, 7.048, 17.305], [5.759, 5.544, 16.477], [5.866, 1.734, 15.208], [9.51, 6.502, 16.55], [6.436, 4.682, 18.238], [3.19, 3.867, 15.188], [2.605, 9.263, 12.222], [2.273, 7.829, 18.826], [0.517, 2.385, 19.735], [2.347, 0.76, 15.984], [0.742, 5.955, 19.738], [6.428, 3.563, 15.98], [9.628, 2.435, 14.709], [0.912, 10.246, 14.948], [4.073, 9.456, 14.93], [10.189, 5.11, 13.848], [4.05, 8.11, 14.048], [10.322, 4.938, 15.361], [9.782, 8.018, 15.31]]}, "structure_after_r2SCAN": {"cell_angstrom": [10.5, 10.5, 29.0], "elements": "Si O O O O Si O Si O O O O O O O O Si O O O O Si Si O Si Si Si Si O O O O O O O O O Si O O O Si Si O O O Si O Si Si Si Si O O Si O O O O O O O Si Si O O Si Si O Si O O Hf O O O Hf O O Hf O Hf Hf Hf O O O Hf Hf Hf O O O O O O O O O O O Hf O Hf Hf O O O Hf Hf O Hf O Hf O O O O O Hf Hf O O O O O Hf O O O O Hf Hf O Hf O O O O O O O Hf Hf Be O Zr Zr Zr O Be O O O Zr O O O O Be Be O O O", "tags": "11111001100110100000000001110111011111111100100110011011011010110000000121211111112121121212121212212222112111111121222221222111221221112222122211111111111111111111", "positions_angstrom": [[2.746, 0.078, 11.425], [6.278, 3.568, 10.608], [10.162, 9.055, 12.875], [0.577, 4.972, 12.408], [4.117, 0.134, 10.605], [8.188, 0.898, 7.088], [1.486, 5.811, 5.439], [2.838, 7.81, 12.938], [7.757, 7.905, 12.724], [5.612, 6.841, 7.435], [10.018, 4.666, 8.698], [8.596, 4.754, 10.869], [8.918, 5.695, 13.278], [2.063, 1.444, 8.059], [8.766, 9.501, 10.676], [3.98, 1.221, 6.11], [5.26, 0.381, 6.681], [0.76, 6.857, 7.754], [5.217, 0.581, 8.281], [10.128, 4.132, 6.192], [8.543, 2.496, 7.414], [6.962, 6.324, 8.234], [1.515, 7.2, 6.348], [6.756, 0.891, 6.276], [4.861, 9.972, 9.389], [2.0, 5.132, 11.612], [9.02, 0.773, 10.828], [0.331, 8.786, 14.332], [9.312, 0.175, 6.113], [3.011, 3.853, 11.89], [6.483, 5.68, 12.201], [2.837, 6.454, 12.103], [3.102, 7.544, 6.562], [9.776, 7.08, 11.125], [1.599, 7.689, 14.042], [2.709, 1.332, 12.437], [6.24, 9.353, 9.991], [8.638, 1.74, 13.6], [1.613, 0.051, 10.296], [10.073, 1.276, 9.686], [6.406, 5.789, 9.604], [6.633, 2.371, 11.585], [1.259, 4.335, 6.152], [4.125, 8.691, 8.696], [1.647, 5.435, 10.044], [7.865, 5.227, 7.368], [2.407, 1.551, 6.428], [6.704, 6.234, 14.743], [7.424, 6.376, 13.325], [0.943, 5.465, 8.575], [9.067, 4.085, 7.447], [7.684, 9.155, 9.348], [7.553, 0.783, 14.349], [0.387, 9.993, 7.978], [9.136, 8.258, 11.938], [7.573, 2.78, 12.853], [1.448, 0.438, 5.732], [7.492, 1.288, 10.704], [3.636, 0.868, 17.639], [7.754, 7.709, 8.666], [9.471, 1.061, 12.334], [8.077, 10.421, 8.433], [7.036, 4.976, 10.847], [3.758, 2.591, 12.644], [0.643, 8.482, 5.795], [5.111, 9.277, 6.356], [0.287, 9.986, 6.355], [4.492, 8.036, 7.24], [2.027, 2.975, 5.695], [0.948, 0.635, 8.979], [1.867, 4.512, 7.655], [3.773, 5.258, 15.286], [8.529, 9.565, 21.914], [9.116, 4.234, 17.488], [4.648, 9.558, 23.4], [2.057, 2.767, 15.506], [2.173, 1.056, 19.135], [8.598, 2.612, 19.733], [4.396, 0.354, 14.762], [0.084, 2.979, 16.335], [5.963, 9.179, 18.76], [4.426, 7.838, 19.198], [0.694, 0.803, 23.011], [3.04, 7.111, 15.742], [7.414, 0.816, 21.63], [6.013, 6.646, 19.449], [8.606, 9.546, 19.727], [5.946, 0.811, 23.024], [7.682, 7.572, 18.959], [3.286, 6.049, 21.92], [3.473, 2.494, 19.815], [1.839, 9.551, 23.438], [6.29, 1.099, 17.071], [4.648, 6.052, 23.401], [3.62, 5.856, 19.834], [1.84, 6.048, 23.438], [9.818, 7.658, 18.081], [7.093, 6.064, 23.452], [1.843, 2.549, 23.437], [8.67, 6.024, 19.835], [4.698, 4.308, 21.436], [0.696, 7.801, 23.015], [4.694, 0.806, 21.439], [0.695, 4.301, 23.014], [5.18, 0.541, 18.907], [5.179, 1.938, 12.134], [4.651, 2.56, 23.393], [7.612, 6.722, 17.105], [2.318, 5.542, 18.252], [0.579, 7.946, 19.551], [4.186, 2.948, 14.165], [7.427, 2.788, 17.796], [1.107, 1.142, 17.324], [10.106, 4.194, 19.343], [9.941, 0.815, 21.427], [1.078, 4.01, 17.871], [9.946, 7.81, 21.431], [4.698, 7.8, 21.442], [9.898, 9.564, 23.385], [5.945, 4.311, 23.026], [8.531, 6.064, 21.92], [1.438, 6.476, 16.64], [7.416, 7.812, 21.634], [7.094, 2.562, 23.446], [7.091, 9.562, 23.443], [3.174, 9.133, 16.016], [4.974, 4.16, 19.38], [3.581, 9.842, 19.758], [2.167, 0.801, 21.623], [9.9, 6.059, 23.393], [6.04, 2.337, 19.28], [8.529, 2.565, 21.915], [3.284, 9.552, 21.921], [0.799, 9.999, 19.444], [9.666, 0.795, 19.211], [3.948, 4.342, 17.729], [9.943, 4.313, 21.43], [2.172, 7.799, 21.63], [7.416, 4.318, 21.635], [2.168, 4.3, 21.624], [9.126, 1.644, 17.406], [9.902, 2.561, 23.387], [5.947, 7.808, 23.028], [3.284, 2.552, 21.916], [9.584, 5.611, 11.675], [4.437, 6.94, 17.208], [5.827, 5.428, 16.417], [5.934, 1.614, 15.159], [9.586, 6.403, 16.482], [6.525, 4.57, 18.16], [3.236, 3.773, 15.131], [2.608, 9.154, 12.128], [2.361, 7.714, 18.722], [0.599, 2.263, 19.63], [2.419, 0.646, 15.905], [0.833, 5.838, 19.638], [6.486, 3.45, 15.9], [9.665, 2.41, 14.597], [0.958, 10.154, 14.867], [4.138, 9.362, 14.842], [10.216, 5.012, 13.787], [4.098, 8.031, 13.948], [10.392, 4.85, 15.286], [9.818, 7.924, 15.228]]}, "run_times": ["melt and quench of 2 cells with the learned potential PET-MAD, 64 runs (164 atoms): 2,131 to 5,766 s each on 4 vCPUs (AMD EPYC, Intel Xeon).", "r²SCAN relaxation, 128 runs (164 atoms): 101 to 643 s each on 16 vCPUs (AMD EPYC, Intel Xeon).", "HSE06 single point, 4 runs (164 atoms): 531 to 794 s each on 16 vCPUs (AMD EPYC, Intel Xeon)."]}